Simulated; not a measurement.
{"formula": "AgBiPdF6", "space_group": "P4_2nm", "property": "infrared spectrum", "method": {"name": "r²SCAN, from the harmonic vibrations at Γ and the Born charges, with those charges from Berry phases, and with the electronic permittivity in HSE06", "program": "dft", "known_error": "In our tests of r²SCAN on 200 measured infrared and Raman lines of 41 crystals, half of the frequencies were within 1.6% and nine in ten within 7%, soft ones worst, but no intensity was compared with a measurement; none of those tests was on a magnet."}, "notes": ["In our tests HSE06's electronic permittivity was 5% below the measured one in MnO, and 7 to 25% below PBEsol+U's in four oxides.", "By symmetry, the optical modes are 3B1 + 9B2, seen in Raman spectra alone; 8A1 + 14E, seen in both Raman and infrared spectra; and 3A2, seen in neither.", "Only a few kinds of bond are examined in naming a mode's motion, so it may also stretch others.", "The lines are at their harmonic, transverse frequencies, and a negative one is imaginary. Stability away from Γ wasn't calculated. Intensities are areas, averaged over directions and for a mole of the formula as it's written. A relative one has the largest as 100, and is null where symmetry forbids the line. Brackets give the direction of the field that is absorbed. Only the main shares of the kinetic energy are given.", "r²SCAN can greatly overstate the polar distortion of a salt of Pb or Bi, and the frequencies and the static permittivity may then be well off.", "The values leave out spin–orbit coupling.", "The remaining notes are on the crystal's structure and ground state.", "With spin–orbit coupling a gap in r²SCAN is usually too narrow, so it needn't be nearer the real one than the gap without.", "r²SCAN can choose the wrong magnetic order, or give one to a crystal that really has none."], "caution": "Some of these results are doubtful; see the notes after them.", "values": {"infrared_active_lines": 22, "strongest_line_cm-1": null, "as_calculated_for_the_unstable_structure": {"strongest_line_cm-1": 315, "its_intensity_km_per_mol": 587, "total_intensity_km_per_mol": 2828, "highest_polar_longitudinal_frequency_cm-1": 464, "lines": [{"frequency_cm-1": -38, "symmetry": "E (⊥ c)", "relative_intensity": 0, "raman_active": true, "kinetic_energy": "F 41%, Bi 38%, Ag 21%"}, {"frequency_cm-1": -25, "symmetry": "B1", "relative_intensity": null, "raman_active": true, "kinetic_energy": "F 100%"}, {"frequency_cm-1": 40, "symmetry": "E (⊥ c)", "relative_intensity": 0, "raman_active": true, "kinetic_energy": "F 35%, Pd 30%, Bi 29%"}, {"frequency_cm-1": 48, "symmetry": "A2", "relative_intensity": null, "raman_active": false, "kinetic_energy": "F 100%"}, {"frequency_cm-1": 61, "symmetry": "E (⊥ c)", "relative_intensity": 2, "raman_active": true, "kinetic_energy": "Ag 56%, F 35%"}, {"frequency_cm-1": 65, "symmetry": "B2", "relative_intensity": null, "raman_active": true, "kinetic_energy": "Ag 40%, Bi 36%"}, {"frequency_cm-1": 82, "symmetry": "E (⊥ c)", "relative_intensity": 2, "raman_active": true, "kinetic_energy": "F 63%, Ag 24%"}, {"frequency_cm-1": 100, "symmetry": "E (⊥ c)", "relative_intensity": 1, "raman_active": true, "kinetic_energy": "Ag 43%, F 33%, Bi 24%"}, {"frequency_cm-1": 102, "symmetry": "A2", "relative_intensity": null, "raman_active": false, "kinetic_energy": "F 100%"}, {"frequency_cm-1": 109, "symmetry": "A1 (∥ c)", "relative_intensity": 4, "raman_active": true, "kinetic_energy": "Ag 70%, Bi 20%"}, {"frequency_cm-1": 112, "symmetry": "B2", "relative_intensity": null, "raman_active": true, "kinetic_energy": "Bi 45%, Ag 43%"}, {"frequency_cm-1": 119, "symmetry": "B1", "relative_intensity": null, "raman_active": true, "kinetic_energy": "F 100%"}, {"frequency_cm-1": 126, "symmetry": "E (⊥ c)", "relative_intensity": 6, "raman_active": true, "kinetic_energy": "F 91%"}, {"frequency_cm-1": 136, "symmetry": "B2", "relative_intensity": null, "raman_active": true, "kinetic_energy": "Pd 61%, F 24%"}, {"frequency_cm-1": 144, "symmetry": "E (⊥ c)", "relative_intensity": 0, "raman_active": true, "kinetic_energy": "Pd 46%, F 25%, Ag 19%"}, {"frequency_cm-1": 154, "symmetry": "A1 (∥ c)", "relative_intensity": 5, "raman_active": true, "kinetic_energy": "Pd 48%, Bi 24%, F 22%"}, {"frequency_cm-1": 155, "symmetry": "E (⊥ c)", "relative_intensity": 6, "raman_active": true, "kinetic_energy": "F 58%, Pd 32%"}, {"frequency_cm-1": 164, "symmetry": "B1", "relative_intensity": null, "raman_active": true, "kinetic_energy": "F 100%"}, {"frequency_cm-1": 168, "symmetry": "A2", "relative_intensity": null, "raman_active": false, "kinetic_energy": "F 100%"}, {"frequency_cm-1": 201, "symmetry": "E (⊥ c)", "relative_intensity": 22, "raman_active": true, "kinetic_energy": "F 57%, Pd 24%, Bi 18%"}, {"frequency_cm-1": 207, "symmetry": "A1 (∥ c)", "relative_intensity": 80, "raman_active": true, "kinetic_energy": "F 84%, Bi 16%", "motion": "stretches Bi–F"}, {"frequency_cm-1": 213, "symmetry": "E (⊥ c)", "relative_intensity": 9, "raman_active": true, "kinetic_energy": "F 84%", "motion": "stretches Bi–F"}, {"frequency_cm-1": 233, "symmetry": "B2", "relative_intensity": null, "raman_active": true, "kinetic_energy": "F 84%"}, {"frequency_cm-1": 253, "symmetry": "B2", "relative_intensity": null, "raman_active": true, "kinetic_energy": "F 95%"}, {"frequency_cm-1": 254, "symmetry": "A1 (∥ c)", "relative_intensity": 27, "raman_active": true, "kinetic_energy": "F 82%"}, {"frequency_cm-1": 257, "symmetry": "E (⊥ c)", "relative_intensity": 43, "raman_active": true, "kinetic_energy": "F 87%", "motion": "stretches Pd–F and Bi–F"}, {"frequency_cm-1": 269, "symmetry": "A1 (∥ c)", "relative_intensity": 51, "raman_active": true, "kinetic_energy": "F 88%", "motion": "stretches Pd–F"}, {"frequency_cm-1": 279, "symmetry": "E (⊥ c)", "relative_intensity": 57, "raman_active": true, "kinetic_energy": "F 92%", "motion": "stretches Pd–F and Bi–F"}, {"frequency_cm-1": 315, "symmetry": "E (⊥ c)", "relative_intensity": 100, "raman_active": true, "kinetic_energy": "F 86%", "motion": "stretches Pd–F"}, {"frequency_cm-1": 351, "symmetry": "A1 (∥ c)", "relative_intensity": 0, "raman_active": true, "kinetic_energy": "F 99%"}, {"frequency_cm-1": 354, "symmetry": "B2", "relative_intensity": null, "raman_active": true, "kinetic_energy": "F 93%", "motion": "stretches Bi–F"}, {"frequency_cm-1": 355, "symmetry": "E (⊥ c)", "relative_intensity": 60, "raman_active": true, "kinetic_energy": "F 93%", "motion": "stretches Pd–F and Bi–F"}, {"frequency_cm-1": 366, "symmetry": "A1 (∥ c)", "relative_intensity": 3, "raman_active": true, "kinetic_energy": "F 96%", "motion": "stretches Pd–F and Bi–F"}, {"frequency_cm-1": 368, "symmetry": "B2", "relative_intensity": null, "raman_active": true, "kinetic_energy": "F 88%", "motion": "stretches Pd–F"}, {"frequency_cm-1": 379, "symmetry": "B2", "relative_intensity": null, "raman_active": true, "kinetic_energy": "F 95%", "motion": "stretches Bi–F"}, {"frequency_cm-1": 454, "symmetry": "A1 (∥ c)", "relative_intensity": 4, "raman_active": true, "kinetic_energy": "F 99%", "motion": "stretches Bi–F and Pd–F"}, {"frequency_cm-1": 464, "symmetry": "B2", "relative_intensity": null, "raman_active": true, "kinetic_energy": "F 96%", "motion": "stretches Bi–F and Pd–F"}]}}, "structure": {"cell": {"a": 5.253, "c": 10.773}, "sites": [["Ag", "2a", 0, 0, 0], ["Bi", "2a", 0, 0, 0.332], ["Pd", "2a", 0, 0, 0.666], ["F", "4c", 0.1822, 0.1822, 0.5055], ["F", "4c", 0.1962, 0.1962, 0.817], ["F", "4c", 0.207, 0.207, 0.1793]], "relaxed_in": "r²SCAN", "starting_structure": "a calculated one from the Alexandria database"}, "ground_state": {"method": "r²SCAN", "program": "dft", "energy_above_hull_meV_per_atom": 78, "magnetic_order": "antiferromagnetic"}, "notes_on_the_results": {"notes": ["No line or strength counts as a value, since the structure is unstable.", "The Born charges, as means over directions and each element's atoms, are 1.41 for Ag, 4.29 for Bi, 2.42 for Pd and −1.35 for F. A line's dipole needn't follow from the mean Born charges, since their principal values run from −2.68 to −0.45 for F.", "An imaginary frequency means that in r²SCAN the crystal would distort along that vibration. Moving the atoms along the vibration at 38i cm⁻¹ would lower the space group to Cm or Pc, or further, depending on how its components are combined.", "The remaining notes are on the crystal's structure and ground state.", "The ground state's band edges weren't searched for again with spin–orbit coupling, so its gap with that may be too wide.", "Without a U, the gap in r²SCAN of a compound with moments on an open d shell can be several times too narrow."]}, "run_times": {"this_property": ["r²SCAN finite-difference Γ-point phonons with their ground state (36 atoms, 32 k-points, spin-polarised): 18 min on 16 vCPUs (Intel Xeon).", "r²SCAN single point with Berry-phase polarisation, 22 runs (36 atoms, 4×4×4 k-mesh, spin-polarised): 15 s to 4.2 min each on 16 vCPUs, summing to 44 min.", "HSE06 single point (36 atoms, 9 k-points, spin-polarised): 33 s on 16 vCPUs (AMD EPYC).", "HSE06 DFPT permittivity and Born charges with their ground state (36 atoms, 9 k-points, further k-points of its own for the field's response, spin-polarised): 9.1 min on 32 vCPUs (Intel Xeon).", "Together these used 21 vCPU-hours."]}}